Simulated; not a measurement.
{"molecule": "WO(NH2)", "what": "The cross section and rate for the ionisation of amidooxotungsten by electrons, with its polarisability, in the gas", "formula": "H2NOW", "ligands": {"NH2": "amido"}, "about": "Each species is calculated as one molecule in vacuum, in its lowest form found. Molecules are chosen to fill series, and some have never been made.", "series": ["The ions of MO(NH2), in the gas", "The ions of W(O)X, in the gas", "The ions of WOₙ(NH2), in the gas", "The ions of WO(NH2)ₙ, in the gas"], "method": {"structure": "The lowest form found of the neutral, a quartet, from starts that the learned potential OrbMol-v2 proposed. It was relaxed in ωB97X-D3(BJ), in PySCF.", "cross_section": "The binary-encounter-Bethe (BEB) model of Kim and Rudd (Phys. Rev. A 50, 3954), a formula with no fitted constant, on the binding and kinetic energies of Hartree–Fock orbitals from PySCF 2.15.1. Those are in def2-TZVP. The level with the largest share (92%) of the orbital that ωB97X-D3(BJ)'s ion lacks is moved to ωB97M-V's vertical ionisation energy, as is any that lies above that, and the others keep Hartree–Fock's energies, which are often too deep. The rates depend strongly on those levels, so they're rougher than the peak. It's the total over all the ions that a collision gives, but leaves out excitation followed by autoionisation. Orbitals of like energies are listed together. Atoms beyond Ne have that basis uncontracted, and SBKJC core potentials, after Huo and Kim (Chem. Phys. Lett. 319, 576). Ionisation from those cores is left out.", "on_G₀W₀'s_levels": "The same sum, on ωB97X-D3(BJ)'s orbitals in that basis, with their binding energies from PySCF's G₀W₀ (density-fitted, by analytic continuation), and with no level moved. Each estimates a band of the photoelectron spectrum, without spin–orbit coupling, though beyond about 20 eV a real band often breaks up into satellites. Levels that DFT puts deeper than 40 eV only keep DFT's energies, and are marked so. A level's make-up is Löwdin's, in the free atoms' orbitals. Each spin has levels of its own, which only roughly stand for the ion's multiplets.", "dipole_and_polarisability": "ωB97M-V without its VV10 term, in PySCF, with all electrons in x2c-TZVPPall and diffuse functions. The polarisability is the electronic part alone, from the dipole in small static fields."}, "checks_against_measurements": ["On 1 measured peak cross section of a transition metal's compound, BEB on Hartree–Fock's levels is off by 0.30 Å² (2.0%), but that is too few to judge. BEB on G₀W₀'s levels is off by 9.7%.", "The rates, and the cross sections away from the peak, aren't checked.", "On 23 measured first photoelectron bands of transition metals' compounds (mostly closed shells), G₀W₀ is off by a mean of 0.25 eV (2.6%) and at most 0.7 eV, which passes the limit of 5% that was set beforehand. Their deeper levels aren't checked.", "On 16 measured polarisabilities (of hydrides, halides, three metallocenes and OsO4), ωB97M-V is off by a mean of 0.31 Å³ (3.6%), which passes the limit of 6% that was set beforehand, as do its trends. It had no case like this one, so this counts as unchecked."], "vertical_ionisation_energy_eV": {"ωB97M-V": 8.27, "PBE0-D3(BJ)": 8.32, "r²SCAN-D4": 8.24, "B2GP-PLYP-D3(BJ)": 8.13, "CCSD(T)": 8.22}, "Hartree–Fock_orbitals_[binding_eV,kinetic_eV,electrons]": [[9.1, 28.4, 1, "moved to the ionisation energy"], [9.6, 42.7, 1], [10.5, 41.9, 1], [12.0, 40.3, 2], [13.0, 46.9, 2], [13.5, 58.0, 1], [13.8, 61.7, 1], [14.2, 56.1, 1], [14.5, 64.1, 1], [16.4, 44.5, 2], [18.3, 35.6, 2], [30.7, 52.4, 2], [32.3, 77.4, 1], [33.6, 82.3, 1], [51.5, 51.2, 2], [54.1, 49.0, 1], [56.5, 49.1, 3], [93.1, 36.9, 1], [96.0, 36.3, 1], [423.4, 601.9, 2], [559.0, 794.6, 2]], "BEB_cross_section_Å²": {"10 eV": 0.222, "12 eV": 0.638, "15 eV": 1.64, "20 eV": 3.5, "30 eV": 6.04, "50 eV": 8.1, "70 eV": 8.63, "100 eV": 8.52, "200 eV": 6.97, "500 eV": 4.21, "1000 eV": 2.58}, "its_peak": {"eV": 78, "Å²": 8.66}, "BEB_rate_coefficient_for_Maxwellian_electrons_m³_per_s": {"kT = 2 eV": {"value": 3.5e-16, "with_the_methods'_highest_and_lowest_ionisation_energies": [3.4e-16, 3.7e-16]}, "kT = 3 eV": {"value": 2.3e-15, "with_the_methods'_highest_and_lowest_ionisation_energies": [2.3e-15, 2.4e-15]}, "kT = 5 eV": {"value": 1.3e-14, "with_the_methods'_highest_and_lowest_ionisation_energies": [1.3e-14, 1.4e-14]}, "kT = 10 eV": {"value": 6.3e-14, "with_the_methods'_highest_and_lowest_ionisation_energies": [6.3e-14, 6.4e-14]}}, "on_G₀W₀'s_levels": {"G₀W₀_levels_[binding_eV,kinetic_eV,electrons,make-up]": [[8.2, 44.0, 1, "74% W 5d"], [8.3, 32.5, 1, "40% W 5d, 37% W 6s"], [8.9, 37.2, 1, "75% W 5d, 21% W 6s"], [10.7, 41.8, 1, "81% N 2p"], [11.0, 41.1, 1, "65% N 2p, 24% W 5d"], [11.7, 57.4, 1, "72% O 2p"], [12.0, 53.8, 1, "62% O 2p"], [12.4, 51.6, 2, "63% O 2p, 29% W 5d"], [12.5, 63.4, 2, "71% O 2p"], [14.8, 45.0, 2, "57% N 2p"], [17.1, 36.2, 2, "64% N 2p, 30% H 1s"], [26.6, 54.0, 2, "59% N 2s, 28% H 1s"], [27.7, 80.5, 2, "76% O 2s"], [47.6, 50.7, 2, "100% W 5p", "DFT's"], [49.8, 49.4, 4, "97% W 5p", "DFT's"], [84.7, 37.1, 2, "98% W 5s", "DFT's"], [392.3, 601.4, 2, "100% N 1s", "DFT's"], [522.7, 793.9, 2, "100% O 1s", "DFT's"]], "BEB_cross_section_Å²": {"10 eV": 0.423, "12 eV": 1.08, "15 eV": 2.5, "20 eV": 4.73, "30 eV": 7.53, "50 eV": 9.71, "70 eV": 10.2, "100 eV": 9.97, "200 eV": 8.04, "500 eV": 4.81, "1000 eV": 2.94}, "its_peak": {"eV": 74, "Å²": 10.2}, "BEB_rate_coefficient_for_Maxwellian_electrons_m³_per_s": {"kT = 2 eV": 5.7e-16, "kT = 3 eV": 3.6e-15, "kT = 5 eV": 1.9e-14, "kT = 10 eV": 8.1e-14}, "agreement": "Its first level, at 8.21 eV, is 2% below ωB97M-V's vertical ionisation energy without its spin–orbit shift. Its peak is 18% above that on Hartree–Fock's levels, and its rate at kT = 3 eV is 51% above theirs."}, "in_ωB97M-V": {"dipole_moment_D": 3.93, "mean_polarisability_Å³": 8.68}, "atoms_in_ωB97X-D3(BJ)_Å": "W 0.000 0.000 0.000; O 0.846 -1.336 -0.614; N -1.745 0.221 0.884; H -2.438 -0.475 1.118; H -2.071 1.136 1.180", "run_times": ["ωB97X-D3(BJ) relaxations of a neutral species, with its vibrations, and its single points in four functionals and with spin–orbit coupling, and its ions at that structure, its Hartree–Fock orbitals and its dipole in small fields, in PySCF (5 atoms): 716 s on 4 vCPUs (AMD EPYC).", "ωB97X-D3(BJ) single points of a neutral and its cation, with the neutral's Hartree–Fock orbitals and G0W0 levels, in PySCF (5 atoms): 22 s on 4 vCPUs (AMD EPYC)."]}